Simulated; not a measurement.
{"formula": "Ag2CuF4", "space_group": "Cmmm", "property": "magnetic ground state among collinear orders", "method": {"name": "r²SCAN", "program": "dft", "known_error": "On oxides and halides that come out as metals without a U in our tests, it told rightly whether a magnet has a net moment or is an antiferromagnet in 25 of 44, and gave moments to 32 of 38 that have no magnetic order. Its competing phases and elements may have used any of our builds. Put on one zero, their energies agreed within 0.13 meV per atom in nine of ten, but about one magnetic run in fifty ended in another state."}, "notes": ["The moments are spins alone, and a site's is that within a sphere whose radius is about 0.4 of its atom's shortest bond.", "A label such as F2 counts that element's sites, in the structure's order.", "Without a U, r²SCAN can turn an insulating oxide or halide with moments into a metal.", "r²SCAN can give a metal moments that are too large, or that the real one lacks, and can choose the wrong order."], "caution": "Some of these results are doubtful; see the notes after them.", "structure": {"cell": {"a": 6.416, "b": 9.578, "c": 3.021}, "sites": [["Ag", "4i", 0, 0.16, 0], ["Cu", "2c", 0.5, 0, 0.5], ["F", "4f", 0.25, 0.25, 0.5], ["F", "4g", 0.3109, 0, 0]], "relaxed_in": "r²SCAN", "starting_structure": "a calculated one from the Alexandria database"}, "values": {"magnetic_order": "ferromagnetic", "kind_of_order_is_decided_in_this_method": false, "net_moment_μB_per_formula_unit": 0.97, "magnetisation_T": 0.12, "site_moments_μB": {"Ag": 0.03, "Cu": 0.69, "F2": 0.1}, "spin_polarisation_at_fermi_level_percent": -65, "list_of_orders": [{"order": "parallel spins", "energy_meV_per_magnetic_atom": 0}, {"order": "spins opposed in none of the Cu–Cu pairs at 3.02 Å and all at 5.76 Å", "energy_meV_per_magnetic_atom": 0.3}, {"order": "spins opposed in none of the Cu–Cu pairs at 3.02 Å and half at 5.76 Å", "energy_meV_per_magnetic_atom": 1.3}, {"order": "spins opposed in half of the Cu–Cu pairs at 3.02 Å and all at 5.76 Å", "energy_meV_per_magnetic_atom": 1.5}, {"order": "spins opposed in all of the Cu–Cu pairs at 3.02 Å and all at 5.76 Å", "energy_meV_per_magnetic_atom": 4.6}]}, "ground_state": {"method": "r²SCAN", "program": "dft", "energy_above_hull_meV_per_atom": 113}, "notes_on_the_results": {"notes": ["By their coarse meshes of k-points, the list's energies can be several meV off.", "The polarisation is averaged over about 0.1 eV, and is negative since it favours the minority spin.", "The crystal lies 113 meV per atom above another structure of this formula, one from our own calculations in space group P2_1/c.", "The magnetic order is undecided, since the lowest states are too close to rank with confidence. One of them has opposed spins and no net moment, and the values are for another.", "This is the lowest state found from 18 collinear starts. The list's distances and energies, per Cu, are from rougher runs with fewer k-points, on the structure relaxed from parallel spins. With the full k-points, and relaxed only where that promised a gain, the best other state lies 0.3 meV per Cu higher. The list leaves out further states, from +1.6 up.", "It isn't a half-metal: the majority spin has a gap of 0.62 eV, but the Fermi level lies 0.05 eV below it."]}}